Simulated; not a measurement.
{"formula": "ScN", "space_group": "Fm-3m", "property": "phonon-limited carrier mobility", "of": {"carriers": "electrons"}, "method": {"name": "An attempt at the Boltzmann equation with all phonons and electron–phonon matrix elements in PBEsol at the structure given", "program": "ABINIT 10.8.3"}, "caution": "Some of these results are doubtful; see the notes after them.", "values": {"drift_mobility_300K_cm2_per_V_s": null}, "structure": {"cell": {"a": 4.498}, "sites": [["Sc", "4a", 0, 0, 0], ["N", "4b", 0.5, 0.5, 0.5]], "relaxed_in": "r²SCAN", "starting_structure": "a measured one from the Crystallography Open Database"}, "measured": ["The measured electron mobility is 284 cm²/(V s), with 3.7 × 10¹⁸ electrons per cm³, at room temperature, on a film (quoted by Dinh and Brandt, arXiv:2312.07600, 2023).", "Defects scatter too, so a real sample's value tends to lie below a perfect crystal's."], "ground_state": {"method": "r²SCAN", "program": "our DFT code", "energy_above_hull_meV_per_atom": 0, "magnetic_order": "none"}, "notes_on_the_results": {"notes": ["No value is given, since we calculate the scattering in PBEsol, in which this crystal's valence and conduction bands overlap or lie under 0.1 eV apart, or else meet once spin–orbit coupling is added.", "The remaining notes are on the crystal's structure and ground state.", "In r²SCAN, a gap as narrow as this crystal's is often half the real one, or less."], "on_the_method": {"known_error": "It leaves out defects, dopants, polarons and two-phonon scattering, and our tests, in which ten mobilities came out 0.7 to 3.2 times those measured, had no run that failed a check, as this one did."}}, "run_times": {"this_property": ["ABINIT, PBEsol search for band valleys with its ground state (2 atoms): 27 s on 32 vCPUs (Intel Xeon)."]}}